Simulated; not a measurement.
{"formula": "Y2CdCl8", "space_group": "C2/m", "property": "relaxed structure and formation energy", "method": {"name": "r²SCAN+rVV10", "program": "dft", "known_error": "On layered crystals in our tests, it missed measured formation enthalpies by 0.08 eV per atom and volumes by 1.9% on average. Its competing phases and elements may have used any of our builds. Put on one zero, their energies agreed within 0.13 meV per atom in nine of ten, but about one magnetic run in fifty ended in another state."}, "notes": ["The hull is built from a list of measured and predicted phases of these elements, in the same method. Most of those were relaxed by a learned potential and then loosely by DFT, which in a few left the potential's cell as it was.", "In our tests the cohesive energies of 22 transition metals missed by 0.4 eV per atom on average, and a compound carries its elements' errors in proportion.", "A label such as Cl1 counts that element's sites, in the structure's order.", "Our list of phases has no other structure of this formula, so none was compared.", "The gap of a halide in r²SCAN+rVV10 is typically 25 to 35% too narrow, by our tests."], "values": {"formation_energy_eV_per_atom": -2.336, "energy_above_hull_meV_per_atom": 22, "cohesive_energy_eV_per_atom": 4.2, "band_gap_eV": 4.16, "gap_is_direct": false, "least_direct_gap_eV": 4.3, "density_g_per_cm3": 3.51, "volume_Å3_per_atom": 24.69, "magnetic_order": "none", "dimensions_of_bonding": 2, "is_polar": false, "nearest_neighbours_Å": {"Cd–Cl": 2.59, "Y–Cl": 2.63}, "neighbours": {"Y": "8 Cl at 2.63 to 2.94 Å", "Cd": "6 Cl (4 at 2.59 and 2 at 2.69 Å) [CdCl₆ octahedron, angles 81 to 99°]", "Cl1": "2 Y at 2.63 Å (92° apart)", "Cl2": "1 Cd at 2.69 Å and 2 Y at 2.81 Å", "Cl3": "3 Y (2 at 2.78 and 1 at 2.94 Å)", "Cl4": "2 Cd at 2.59 Å (94° apart) and 1 Y at 2.91 Å"}, "shortest_distances_of_other_pairs_Å": {"Y–Y": 3.8, "Cd–Cd": 3.8}, "lowest_mixture_of_other_formulas": [{"formula": "YCl3", "space_group": "Cmcm", "share_of_atoms": 0.727, "formation_energy_eV_per_atom": -2.705, "structure_is_from": "our own calculations"}, {"formula": "CdCl2", "space_group": "R-3m", "share_of_atoms": 0.273, "formation_energy_eV_per_atom": -1.429, "structure_is_from": "the Materials Project"}], "energy_above_that_mixture_meV_per_atom": 22}, "structure": {"cell": {"a": 20.067, "b": 3.798, "c": 7.14, "beta": 93.46}, "sites": [["Y", "4i", 0.341, 0, 0.6725], ["Cd", "2a", 0, 0, 0], ["Cl", "4i", 0.1102, 0, 0.5348], ["Cl", "4i", 0.134, 0, 0.0419], ["Cl", "4i", 0.2601, 0, 0.3145], ["Cl", "4i", 0.4851, 0, 0.7539]], "relaxed_in": "r²SCAN+rVV10", "before_relaxation": {"source": "a calculated one from the Alexandria database", "space_group": "C2/m", "cell": {"a": 20.477, "b": 3.828, "c": 8.183, "beta": 98.45}, "sites": [["Y", "4i", 0.3415, 0, 0.6691], ["Cd", "2a", 0, 0, 0], ["Cl", "4i", 0.1093, 0, 0.5011], ["Cl", "4i", 0.1344, 0, 0.0746], ["Cl", "4i", 0.2593, 0, 0.3402], ["Cl", "4i", 0.4867, 0, 0.7778]]}}, "notes_on_the_results": {"notes": ["DFT reaches this structure both by itself and after a learned potential has taken the relaxation's first steps. No distortion of lower symmetry was looked for, except any that an order of spins or orbitals brings, so the crystal may be unstable against one.", "Through its 8 Cl, Y shares faces with 2 Y, and edges with 2 Y and 2 Cd. Through its 6 Cl, Cd shares edges with 4 Y and 2 Cd.", "The strongest bonds, judged by their lengths, form layers, and the shortest contact between those is Cl–Cl at 3.58 Å.", "The formation energy is relative to hcp Y (ferromagnetic in r²SCAN+rVV10, unlike the real metal; the moments lower that metal by about 40 meV per Y atom), hcp Cd and Cl₂ molecules.", "The YCl₃ in the mixture lies 29 meV per atom below a measured form, which is in space group C2/m (COD 1528118).", "No moments survive from a start with parallel spins.", "The band gap is indirect, from a point near k = (1.03, 0.17, −0.39) to Γ. The least direct gap lies at a point near k = (0, 0.04, 0). Here k is in the reciprocal axes of the conventional cell."]}, "run_times": {"relaxation_and_ground_state": ["The learned potential PET-MAD, first guess at the structure, which DFT may not use (11 atoms): 8 s on 4 vCPUs (AMD EPYC).", "r²SCAN+rVV10 single point, 2 runs (11 atoms, 36 k-points, spin-polarised): 14 to 16 s each on 4 vCPUs (Intel Xeon).", "r²SCAN+rVV10 relaxation, 4 runs (11 atoms): from 9 s (36 k-points, 2 steps) to 14 s (36 k-points, 8 steps) on 16 vCPUs (Intel Xeon), summing to 44 s.", "r²SCAN+rVV10 relaxation (11 atoms, 25 k-points, 2 steps): 9 s on 4 vCPUs (Intel Xeon).", "r²SCAN+rVV10 single point with band energies (11 atoms, 36 k-points, bands at 99 k-points): 9 s on 16 vCPUs (Intel Xeon).", "r²SCAN+rVV10 single point with band energies, 2 runs (11 atoms, 36 k-points): 11 s (bands at 20 k-points) and 13 s (bands at 30 k-points) on 4 vCPUs (Intel Xeon).", "Together these used 19 vCPU-minutes."]}}